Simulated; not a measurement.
{"formula": "Ra2ZnSb2", "space_group": "Ibam", "property": "electric field gradients and quadrupole couplings", "method": {"name": "r²SCAN+rVV10", "program": "dft", "known_error": "In our tests on 74 crystals, 83 quadrupole couplings of various elements lay typically 10% from the measured ones, and within 25% four times in five, though small ones can be far off."}, "notes": ["The gradients are for atoms at rest. Vzz is the tensor's principal value of largest size. A coupling is the size of eQVzz/h, for the isotope's tabulated quadrupole moment Q (Stone, IAEA, INDC(NDS)-0833, 2021).", "Spin–orbit coupling is left out, which can move the gradients at and beside Sb. In our tests it moved some heavy elements' by next to nothing, and Bi's in Bi₂Se₃ by over half.", "We haven't compared a gradient at Ra with measurement, so the known error doesn't cover it.", "The remaining notes are on the crystal's structure and ground state.", "Nearly all the compounds of Ra from which the hull is built are copies of like elements' compounds, so a missing competing phase is likelier than usual.", "Without spin–orbit coupling, a narrow gap in r²SCAN+rVV10 of a compound of Sb, Te, Hg or Tl can be too wide as well as too narrow.", "With spin–orbit coupling a gap in r²SCAN+rVV10 is usually too narrow, so it needn't be nearer the real one than the gap without."], "caution": "Some of these results are doubtful; see the notes after them.", "values": {"sites": {"Ra": {"Vzz_1e21_V_per_m2": 8.78, "asymmetry": 0.88}, "Zn": {"Vzz_1e21_V_per_m2": 0.31, "asymmetry": 0.72, "isotope": "67Zn", "quadrupole_coupling_size_MHz": 0.925, "highest_NQR_line_MHz": 0.256}, "Sb": {"Vzz_1e21_V_per_m2": -14.2, "asymmetry": 0.09, "Vzz_axis": "at 89° to its shortest bond (to Zn)", "isotope": "121Sb", "quadrupole_coupling_size_MHz": 186, "highest_NQR_line_MHz": 55.8}}}, "structure": {"cell": {"a": 7.376, "b": 14.512, "c": 7.09}, "sites": [["Ra", "8j", 0.2006, 0.3623, 0], ["Zn", "4a", 0, 0, 0.25], ["Sb", "8j", 0.1995, 0.1077, 0]], "relaxed_in": "r²SCAN+rVV10", "starting_structure": "a guess, made by putting other elements into another crystal's structure, with its cell estimated from like compounds, by learned potentials and a fit to DFT's volumes"}, "ground_state": {"method": "r²SCAN+rVV10", "program": "dft", "energy_above_hull_meV_per_atom": 0, "magnetic_order": "none"}, "notes_on_the_results": {"notes": ["Among the atoms of Sb, Vzz lies along 2 different directions.", "By Löwdin's projections, Sb's p orbital along the axis of Vzz holds 1.42 electrons, and the two across it 1.34 each on average. These counts move charge from anions to cations, so they compare only between sites with like neighbours, and to about 0.03 electron. In our tests an imbalance of under 0.2 electron followed the gradient poorly.", "Where the asymmetry is near 1, Vzz's sign and axis say little."]}, "run_times": {"this_property": ["r²SCAN+rVV10 single point with electric field gradients (10 atoms, 120 k-points): 73 s on 4 vCPUs (Intel Xeon).", "r²SCAN+rVV10 single point (10 atoms, 120 k-points): 1.8 min on 4 vCPUs (Intel Xeon).", "Together these used 12 vCPU-minutes."]}}